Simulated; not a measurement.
{"formula": "CaInAl", "space_group": "Pnma", "property": "relaxed structure and formation energy", "method": {"name": "r²SCAN", "program": "dft", "known_error": "On alloys and other crystals with few anions or none in our tests, it missed measured formation enthalpies by 0.05 eV per atom and volumes by 1.5% on average. Its competing phases and elements may have used any of our builds. Put on one zero, their energies agreed within 0.13 meV per atom in nine of ten, but about one magnetic run in fifty ended in another state."}, "notes": ["A learned potential took the relaxation's first steps, and DFT finished it. No distortion of lower symmetry was looked for, except any that an order of spins or orbitals brings, so the crystal may be unstable against one.", "The hull is built from a list of measured and predicted phases of these elements, in the same method. Most of those were relaxed by a learned potential and then loosely by DFT, which in a few left the potential's cell as it was.", "The states at the Fermi level are averaged over about 0.1 eV.", "The formation energy is relative to fcc Ca, tetragonal In and fcc Al.", "Our list of phases has no other structure of this formula, so none was compared."], "structure": {"cell": {"a": 7.615, "b": 4.764, "c": 8.183}, "sites": [["Ca", "4c", 0.0001, 0.25, 0.2081], ["In", "4c", 0.1995, 0.25, 0.5884], ["Al", "4c", 0.3107, 0.25, 0.912]], "relaxed_in": "r²SCAN", "before_relaxation": {"source": "a calculated one from the Alexandria database", "space_group": "Pnma", "cell": {"a": 7.572, "b": 4.799, "c": 8.261}, "sites": [["Ca", "4c", 0.001, 0.25, 0.2088], ["In", "4c", 0.2, 0.25, 0.5882], ["Al", "4c", 0.3072, 0.25, 0.9128]]}}, "values": {"formation_energy_eV_per_atom": -0.427, "energy_above_hull_meV_per_atom": 51, "cohesive_energy_eV_per_atom": 3.12, "band_gap_eV": 0.0, "states_at_fermi_level_per_eV_per_atom": 0.3, "unenhanced_sommerfeld_coefficient_mJ_per_K2_per_mol_of_atoms": 0.7, "density_g_per_cm3": 4.07, "volume_Å3_per_atom": 24.74, "magnetic_order": "none", "dimensions_of_bonding": 3, "is_polar": false, "nearest_neighbours_Å": {"In–Al": 2.78, "Ca–Al": 3.25}, "neighbours": {"Ca": "6 Al at 3.25 to 3.50 Å, 6 In at 3.28 to 3.46 Å and 2 Ca at 3.87 Å", "In": "4 Al (1 at 2.78, 2 at 2.79 and 1 at 2.96 Å) and 6 Ca at 3.28 to 3.46 Å", "Al": "4 In (1 at 2.78, 2 at 2.79 and 1 at 2.96 Å) and 6 Ca at 3.25 to 3.50 Å"}, "lowest_mixture_of_other_formulas": [{"formula": "CaAl2", "space_group": "Fd-3m", "share_of_atoms": 0.5, "formation_energy_eV_per_atom": -0.363, "structure_is_from": "the Materials Project"}, {"formula": "CaIn2", "space_group": "P6_3/mmc", "share_of_atoms": 0.5, "formation_energy_eV_per_atom": -0.594, "structure_is_from": "the Materials Project"}], "energy_above_that_mixture_meV_per_atom": 51}, "notes_on_the_results": {"notes": ["No moments survive from a start with parallel spins.", "Its electrons could fill whole bands, but these overlap the next by at least 1.08 eV."]}, "run_times": {"relaxation_and_ground_state": ["The learned potential PET-MAD, first guess at the structure, which DFT may not use (12 atoms): 27 s on 4 vCPUs (Intel Xeon).", "r²SCAN single point, 3 runs (12 atoms): from 11 s (120 k-points, light settings) to 19 s (120 k-points, spin-polarised, light settings) on 4 vCPUs (AMD EPYC), summing to 48 s.", "r²SCAN single point (12 atoms, 320 k-points): 9 s on 16 vCPUs (AMD EPYC).", "r²SCAN relaxation (12 atoms, 144 k-points, 5 steps): 13 s on 16 vCPUs (AMD EPYC).", "r²SCAN single point with band energies (12 atoms, 160 k-points, bands at 160 k-points): 11 s on 16 vCPUs (AMD EPYC).", "Together these used 14 vCPU-minutes."]}}